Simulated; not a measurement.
{"formula": "SrMg2Ga4", "space_group": "Immm", "property": "plasma frequency and Fermi velocity", "method": {"name": "r²SCAN", "program": "The DFT code and BoltzTraP2 26.3.1", "known_error": "In our tests on 28 metals, its plasma frequencies missed the measured ones by 13% in the median and were mostly too high, most of all in the magnets Fe and FeSn, at 1.7 and 2.6 times the measured."}, "notes": ["BoltzTraP2 interpolated the bands from 627 irreducible k-points. The sums over the Fermi surface are at 300 K, without spin–orbit coupling. The plasma frequency is Drude's, unscreened. All electrons are taken to have one mean free path λ, which isn't calculated. Correlations that make electrons heavier are left out."], "values": {"plasma_frequency_eV": 4.83, "rms_fermi_velocity_1e5_m_per_s": 7.42, "resistivity_times_mean_free_path_1e-16_ohm_m2": 16.7, "lowest_plasma_frequency_eV": 3.89, "highest_plasma_frequency_eV": 5.43, "resistivity_times_mean_free_path_along_best_axis_1e-16_ohm_m2": 13.2, "resistivity_times_mean_free_path_along_worst_axis_1e-16_ohm_m2": 23.1}, "structure": {"cell": {"a": 4.215, "b": 4.378, "c": 16.982}, "sites": [["Sr", "2a", 0, 0, 0], ["Mg", "4j", 0.5, 0, 0.186], ["Ga", "4i", 0, 0, 0.4247], ["Ga", "4j", 0.5, 0, 0.3463]], "relaxed_in": "r²SCAN", "starting_structure": "a calculated one from the Alexandria database"}, "ground_state": {"method": "r²SCAN", "program": "dft", "energy_above_hull_meV_per_atom": 45, "magnetic_order": "none"}, "notes_on_the_results": {"notes": ["The plasma frequency is 5.43 eV along a, 5.04 along b and 3.89 along c, with a root mean square of 4.83. On their own k-mesh, these sums have 0.36 states per eV and atom at the Fermi level.", "The resistivity times λ is 13.2 × 10⁻¹⁶ Ω m² along a, 16.5 along b and 23.1 along c, with a harmonic mean of 16.7."]}, "run_times": {"this_property": ["r²SCAN single point with band energies (7 atoms, 320 k-points, bands at 98 k-points): 16 s on 4 vCPUs (AMD EPYC).", "r²SCAN single point with band energies, 4 runs (7 atoms, 320 k-points): from 10 s (bands at 229 k-points) to 12 s (bands at 320 k-points) on 16 vCPUs (AMD EPYC), summing to 44 s.", "BoltzTraP2, band interpolation and Boltzmann transport, 3 runs (7 atoms, 5 bands): from 14 s (98 irreducible k-points) to 17 s (627 irreducible k-points) on 4 vCPUs (Intel Xeon), summing to 45 s.", "Together these used 16 vCPU-minutes."]}}